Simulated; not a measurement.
{"formula": "Mg2VN3", "space_group": "Cmc2_1", "property": "effective masses", "method": {"name": "r²SCAN without spin–orbit coupling or phonons, as the bare bands' conductivity masses, averaged over each edge's carriers at 300 K", "program": "The DFT code and BoltzTraP2 26.3.1", "known_error": "In our tests against HSE06 with spin–orbit coupling, r²SCAN's mean masses were 8% off for the electrons of 12 semiconductors and 13% off for the holes of nine, which were mostly too light."}, "notes": ["A carrier's mass is the harmonic mean over directions.", "The distance to the next band is the least at one k-point, among the states within 0.1 eV of the edge.", "Coordinates of k are in the reciprocal axes of the conventional cell.", "The remaining notes are on the crystal's structure and ground state.", "The gap in r²SCAN is typically 20 to 30% too narrow, by our tests."], "values": {"electron_mass_mₑ": 1.5, "electron_masses_by_direction_mₑ": {"along c": 0.74, "along b": 2.5, "along a": 3.1}, "electron_density_of_states_mass_mₑ": 1.6, "effective_density_of_conduction_states_at_300_K_per_cm3": 5.1e+19, "conduction_bottom_at": "zone-boundary point k = (1, 0, 0)", "distance_to_the_next_conduction_band_eV": 0.11, "hole_mass_mₑ": 1.6, "hole_masses_by_direction_mₑ": {"along c": 0.79, "along b": 2.5, "along a": 4.1}, "hole_density_of_states_mass_mₑ": 3.6, "effective_density_of_valence_states_at_300_K_per_cm3": 1.7e+20, "valence_top_at": "near k = (0.06, 0.03, 0.47)", "distance_to_the_next_valence_band_eV": 0.0}, "structure": {"cell": {"a": 9.849, "b": 5.788, "c": 5.05}, "sites": [["Mg", "8b", 0.1648, 0.1661, 0], ["V", "4a", 0, 0.3361, 0.4943], ["N", "4a", 0, 0.3641, 0.1296], ["N", "8b", 0.1484, 0.1839, 0.5824]], "relaxed_in": "r²SCAN", "starting_structure": "a calculated one from the Materials Project"}, "ground_state": {"method": "r²SCAN", "program": "dft", "energy_above_hull_meV_per_atom": 0, "magnetic_order": "none"}, "run_times": {"this_property": ["r²SCAN single point with band energies, 2 runs (12 atoms, 72 k-points): 5 s (bands at 1 k-point) and 10 s (bands at 72 k-points) on 4 vCPUs (AMD EPYC).", "r²SCAN single point with band energies, 5 runs (12 atoms, 72 k-points): from 10 s (bands at 290 k-points) to 15 s (bands at 320 k-points) on 16 vCPUs (AMD EPYC), summing to 64 s.", "BoltzTraP2, band interpolation and Boltzmann transport (12 atoms, 6 bands, 811 irreducible k-points): 36 s on 4 vCPUs (Intel Xeon).", "Together these used 20 vCPU-minutes."]}}